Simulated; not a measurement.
{"formula": "BaZnSn2F8", "space_group": "P-1", "property": "Seebeck coefficient against doping and temperature", "of": {"carriers": "holes"}, "method": {"name": "Boltzmann equation at a constant relaxation time, on HSE06's bands with spin–orbit coupling, as our own script fitted them to its levels and r²SCAN's", "program": "The DFT code and BoltzTraP2 26.3.1", "known_error": "In our only tests with gaps over 1 eV in r²SCAN, on three oxides and TiCoSb, whose gaps reach 2.2 eV, it fell short of all 14 measured coefficients, typically by a third."}, "notes": ["BoltzTraP2 interpolated the bands from 440 k-points that symmetry leaves distinct, and misses further points near the edges by about 1 meV.", "Each mass is that of one parabolic band with as many holes and the same conductivity or Seebeck coefficient.", "While one sign of carrier conducts, the coefficient depends on how the relaxation time changes with energy, and not on its length. The second set of values has scattering in proportion to the density of states, which in doped crystals missed measurements by more, nearly always falling short, and sometimes had the wrong sign.", "The highest power factor is sought among the dopings of 10¹⁷ to 10²¹ per cm³ that give the coefficient the carriers' own sign, and leave the Fermi level within 0.5 eV of the gap.", "Doping only moves the Fermi level in the static crystal's bands, which is crude at 10²¹ per cm³. Phonon drag and polarons are left out, and whether the crystal can be so doped or so heated isn't calculated.", "The remaining notes are on the crystal's structure and ground state.", "The gap of a halide in r²SCAN+rVV10 is typically 25 to 35% too narrow, by our tests."], "caution": "Some of these results are doubtful; see the notes after them.", "values": {"net_doping_per_cm3": [1e+18, 1e+19, 1e+20, 1e+21], "seebeck_coefficient_microvolt_per_K": {"300 K": [645, 447, 252, 76], "600 K": [714, 516, 318, 126], "900 K": [749, 550, 352, 156]}, "seebeck_coefficient_with_scattering_by_density_of_states_microvolt_per_K": {"300 K": [609, 411, 222, 65], "600 K": [690, 492, 295, 107], "900 K": [728, 529, 332, 138]}, "seebeck_coefficient_by_axis_microvolt_per_K": {"best conducting": {"300 K": [646, 448, 253, 76], "600 K": [715, 516, 319, 127], "900 K": [749, 551, 352, 156]}, "second": {"300 K": [646, 448, 252, 75], "600 K": [712, 514, 316, 121], "900 K": [744, 546, 348, 150]}, "third": {"300 K": [625, 427, 230, 69], "600 K": [707, 508, 312, 140], "900 K": [762, 564, 367, 184]}}, "conductivity_over_relaxation_time_1e18_per_ohm_m_s": {"300 K": [0.015, 0.15, 1.5, 14], "600 K": [0.014, 0.14, 1.4, 13], "900 K": [0.013, 0.13, 1.3, 12]}, "conductivity_over_relaxation_time_by_axis_1e18_per_ohm_m_s": {"best conducting": {"300 K": [0.036, 0.36, 3.5, 33], "600 K": [0.033, 0.33, 3.3, 31], "900 K": [0.031, 0.31, 3.0, 28]}, "second": {"300 K": [0.008, 0.08, 0.8, 7.4], "600 K": [0.0074, 0.074, 0.73, 6.8], "900 K": [0.0067, 0.067, 0.66, 6.1]}, "third": {"300 K": [0.0015, 0.015, 0.14, 0.98], "600 K": [0.0012, 0.012, 0.12, 1.0], "900 K": [0.0011, 0.011, 0.11, 1.0]}}, "fermi_level_below_the_valence_band_top_eV": {"300 K": [-0.13, -0.07, -0.01, 0.1], "600 K": [-0.31, -0.2, -0.07, 0.09], "900 K": [-0.51, -0.34, -0.15, 0.06]}, "conductivity_mass_in_electron_masses": {"300 K": [1.9, 1.9, 1.9, 2.0], "600 K": [2.0, 2.0, 2.0, 2.2], "900 K": [2.2, 2.2, 2.2, 2.4]}, "seebeck_mass_in_electron_masses": {"300 K": [3.2, 3.2, 3.2, 2.6], "600 K": [2.8, 2.8, 2.7, 2.4], "900 K": [2.4, 2.4, 2.4, 2.1]}, "highest_power_factor_over_relaxation_time_1e10_W_per_m_K2_s": {"300 K": 12, "600 K": 22, "900 K": 29}, "doping_at_that_power_factor_per_cm3": {"300 K": 3e+20, "600 K": 6e+20, "900 K": 8e+20}, "seebeck_coefficient_at_that_power_factor_microvolt_per_K": {"300 K": 162, "600 K": 172, "900 K": 178}, "gap_of_these_bands_eV": 4.61}, "structure": {"cell": {"a": 4.446, "b": 6.038, "c": 7.099, "alpha": 93.69, "beta": 75.26, "gamma": 91.35}, "sites": [["Ba", "1a", 0, 0, 0], ["Zn", "1b", 0, 0, 0.5], ["Sn", "2i", 0.3939, 0.5768, 0.2871], ["F", "2i", 0.0586, 0.766, 0.6608], ["F", "2i", 0.0573, 0.2865, 0.7211], ["F", "2i", 0.4212, 0.9409, 0.3227], ["F", "2i", 0.4898, 0.2873, 1.0001]], "relaxed_in": "r²SCAN+rVV10", "starting_structure": "a calculated one from the Alexandria database"}, "ground_state": {"method": "r²SCAN+rVV10", "program": "dft", "energy_above_hull_meV_per_atom": 74, "magnetic_order": "none"}, "notes_on_the_results": {"notes": ["The bands are r²SCAN's, corrected by a fit to HSE06's own levels at 45 k-points. Near the edges the fit misses a point that is left out of it by about 2 meV, on average.", "The bands have a gap of 4.61 eV, against a gap of 3.89 eV in r²SCAN with spin–orbit coupling.", "Within 0.3 eV of their top, the valence bands have maxima at the zone-boundary point k = (0.5, −0.5, 0) (one valley). Here k is in the reciprocal axes of the conventional cell. Valleys with a barrier of under 15 meV between them count as one.", "The values without an axis are for grains of all orientations side by side. In so low a symmetry the axes are the conductivity's principal ones, which are found anew at each doping and temperature. It can conduct under 5% as well along the third as it does at best, so the coefficient there is of little use.", "The remaining notes are on the crystal's structure and ground state.", "The crystal's relaxation moved far from the starting structure."]}, "run_times": {"this_property": ["r²SCAN single point (12 atoms, 54 k-points): 11 s on 4 vCPUs (AMD EPYC).", "r²SCAN single point (12 atoms, 224 k-points): 10 s on 16 vCPUs (AMD EPYC).", "r²SCAN single point with band energies (12 atoms, 54 k-points, bands at 195 k-points): 9 s on 16 vCPUs (AMD EPYC).", "r²SCAN single point with band energies (12 atoms, 54 k-points, bands at 37 k-points): 13 s on 4 vCPUs (AMD EPYC).", "r²SCAN+SOC single point with band energies, 8 runs (12 atoms, 54 k-points): from 9 s (bands at 32 k-points) to 99 s (bands at 99 k-points) on 16 vCPUs, summing to 5.0 min.", "Gaussian-process model of a hybrid's correction to the bands, 3 runs: 1 to 2 s each on 4 vCPUs (AMD EPYC), summing to 5 s.", "HSE06+SOC single point with band energies, 2 runs (12 atoms, 24 k-points, light settings): 80 s (bands at 18 k-points) and 2.5 min (bands at 13 k-points) on 16 vCPUs (Intel Xeon).", "BoltzTraP2, band interpolation and Boltzmann transport (12 atoms, 5 bands, 440 irreducible k-points): 10 s on 4 vCPUs (AMD EPYC).", "BoltzTraP2, band interpolation and search for valleys (12 atoms, 5 bands, 440 irreducible k-points): 7 s on 4 vCPUs (AMD EPYC).", "Together these used 2.5 vCPU-hours."]}}